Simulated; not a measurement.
{"formula": "Ce6Si4S17", "space_group": "P-1", "property": "band gap", "method": {"name": "HSE06, without phonons or spin–orbit coupling", "program": "dft", "known_error": "We have no test on such magnets, and in our tests on 44 magnetic insulators of 3d metals HSE06 missed the measured gap by 0.7 eV on average."}, "notes": ["The least direct gap is taken within one spin.", "Coordinates of k are in the reciprocal axes of the conventional cell.", "The remaining notes are on the crystal's structure and ground state.", "r²SCAN leaves the 4f electron of trivalent Ce at the Fermi level, which can make an insulator a metal. A partly filled 4f shell has several states in r²SCAN, and a calculation can end in one that is up to 0.1 eV per atom above the lowest.", "r²SCAN can choose the wrong magnetic order, or give one to a crystal that really has none."], "caution": "The crystal's structure or ground state is in some doubt; see the notes after the results.", "structure": {"cell": {"a": 9.004, "b": 10.058, "c": 14.372, "alpha": 82.14, "beta": 86.82, "gamma": 89.3}, "sites": [["Ce", "2i", 0.0209, 0.2692, 0.4591], ["Ce", "2i", 0.0826, 0.5804, 0.1668], ["Ce", "2i", 0.1057, 0.8827, 0.8176], ["Ce", "2i", 0.3311, 0.9124, 0.342], ["Ce", "2i", 0.3686, 0.5671, 0.6759], ["Ce", "2i", 0.4472, 0.2376, 0.0009], ["Si", "2i", 0.231, 0.9384, 0.0985], ["Si", "2i", 0.2488, -0.0021, 0.5842], ["Si", "2i", 0.2513, 0.5589, 0.9241], ["Si", "2i", 0.2741, 0.5586, 0.3938], ["S", "2i", 0.0101, 0.8737, 0.1141], ["S", "2i", 0.0152, 0.9934, 0.6232], ["S", "2i", 0.0424, 0.6474, 0.9524], ["S", "2i", 0.0696, 0.6445, 0.7219], ["S", "2i", 0.1063, 0.7003, 0.3456], ["S", "2i", 0.1861, 0.4819, 0.5314], ["S", "2i", 0.2482, 0.1133, 0.1667], ["S", "2i", 0.2568, 0.3858, 0.8521], ["S", "2i", 0.2945, 0.8072, 0.5408], ["S", "2i", 0.2983, 0.4112, 0.3039], ["S", "2i", 0.3084, 0.1316, 0.4632], ["S", "2i", 0.3212, 0.9814, 0.9572], ["S", "2i", 0.3395, 0.4999, 0.0569], ["S", "2i", 0.3557, 0.0256, 0.7061], ["S", "2i", 0.3666, 0.7839, 0.1657], ["S", "2i", 0.3833, 0.7097, 0.8402], ["S", "2i", 0.4809, 0.6539, 0.3943]], "relaxed_in": "r²SCAN", "starting_structure": "a measured one from the Crystallography Open Database"}, "values": {"band_gap_eV": 3.6, "gap_type": "indirect, but nearly direct", "valence_top_at": "zone-boundary point k = (0, 0.5, 0)", "conduction_bottom_at": "zone-boundary point k = (0.5, 0, 0)", "least_direct_gap_eV": 3.61, "least_direct_gap_at": "zone-boundary point k = (0.5, 0, 0)"}, "measured": ["Measured: band gap 2.56 eV (triclinic)."], "ground_state": {"method": "r²SCAN", "program": "dft", "energy_above_hull_meV_per_atom": 4, "band_gap_eV": 0.59, "magnetic_order": "ferrimagnetic", "kind_of_order_is_decided_in_this_method": false}, "notes_on_the_results": {"notes": ["Both edges belong to the majority spin.", "The remaining notes are on the crystal's structure and ground state.", "The magnetic order is undecided, since the lowest states are too close to rank with confidence."]}, "run_times": {"this_property": ["HSE06 single point with band energies, with its SCF unconverged (54 atoms, 4 k-points, bands at 6 k-points, spin-polarised): 5.1 min on 32 vCPUs (AMD EPYC).", "HSE06 single point with band energies (54 atoms, 4 k-points, bands at 6 k-points, spin-polarised): 94 min on 32 vCPUs (AMD EPYC).", "Together these used 53 vCPU-hours."]}}